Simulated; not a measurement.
{"formula": "Ca3SnO", "space_group": "Pm-3m", "property": "Seebeck coefficient against doping and temperature", "of": {"carriers": "holes"}, "method": {"name": "Boltzmann equation at a constant relaxation time, on r²SCAN's bands with spin–orbit coupling", "program": "The DFT code and BoltzTraP2 26.3.1", "known_error": "In our tests on six undoped semimetals at 300 K, it had the wrong sign in four, and missed the measured coefficients by 9 to 177 μV/K. In our tests on 18 doped crystals with gaps under 1 eV in r²SCAN, it missed 76 measured coefficients by 24 μV/K in the median, and nine in ten by under 100."}, "notes": ["Each mass is that of one parabolic band with as many holes and the same conductivity or Seebeck coefficient. Those are of the holes alone, and count the undoped crystal's own among them.", "While one sign of carrier conducts, the coefficient depends on how the relaxation time changes with energy, and not on its length. The second set of values has scattering in proportion to the density of states, which in doped crystals missed measurements by more, nearly always falling short, and sometimes had the wrong sign.", "Doping only moves the Fermi level in the static crystal's bands, which is crude at 10²¹ per cm³. Phonon drag and polarons are left out, and whether the crystal can be so doped or so heated isn't calculated.", "The remaining notes are on the crystal's structure and ground state.", "With spin–orbit coupling a gap in r²SCAN is usually too narrow, so it needn't be nearer the real one than the gap without."], "caution": "Some of these results are doubtful; see the notes after them.", "values": {"net_doping_per_cm3": [1e+18, 1e+19, 1e+20, 1e+21], "seebeck_coefficient_microvolt_per_K": {"300 K": [62, 93, 45, null], "600 K": [5, 107, 89, null], "900 K": [9, 61, 126, null]}, "seebeck_coefficient_with_scattering_by_density_of_states_microvolt_per_K": {"300 K": [48, 15, 4, null], "600 K": [24, 32, 9, null], "900 K": [22, 26, 17, null]}, "conductivity_over_relaxation_time_1e18_per_ohm_m_s": {"300 K": [0.7, 2.4, 13, null], "600 K": [2.0, 2.6, 13, null], "900 K": [3.9, 4.1, 12, null]}, "undoped_seebeck_coefficient_microvolt_per_K": {"300 K": -26, "600 K": -12, "900 K": 2}, "undoped_seebeck_coefficient_with_scattering_by_density_of_states_microvolt_per_K": {"300 K": 29, "600 K": 22, "900 K": 21}, "undoped_conductivity_over_relaxation_time_1e18_per_ohm_m_s": {"300 K": 0.64, "600 K": 2.0, "900 K": 3.9}, "undoped_carriers_of_each_sign_per_cm3": {"300 K": 8.4e+17, "600 K": 4.7e+18, "900 K": 1.3e+19}, "fermi_level_below_the_valence_band_top_eV": {"300 K": [0.02, 0.1, 0.3, null], "600 K": [0.02, 0.08, 0.28, null], "900 K": [0.03, 0.06, 0.25, null]}, "conductivity_mass_in_electron_masses": {"300 K": [0.077, 0.12, 0.21, null], "600 K": [0.13, 0.14, 0.22, null], "900 K": [0.18, 0.18, 0.24, null]}, "seebeck_mass_in_electron_masses": {"300 K": [0.12, 0.16, 0.32, null], "600 K": [0.18, 0.2, 0.34, null], "900 K": [0.26, 0.27, 0.37, null]}, "highest_power_factor_over_relaxation_time_1e10_W_per_m_K2_s": {"300 K": 3.3, "600 K": 13, "900 K": 28}, "doping_at_that_power_factor_per_cm3": {"300 K": 4e+20, "600 K": 4e+20, "900 K": 5e+20}, "seebeck_coefficient_at_that_power_factor_microvolt_per_K": {"300 K": 31, "600 K": 61, "900 K": 87}, "with_a_coefficient_of_at_least_100_microvolt_per_K": {"highest_power_factor_over_relaxation_time_1e10_W_per_m_K2_s": {"300 K": null, "600 K": 9.2, "900 K": 25}, "doping_at_that_power_factor_per_cm3": {"300 K": null, "600 K": 7e+19, "900 K": 3e+20}, "seebeck_coefficient_at_that_power_factor_microvolt_per_K": {"300 K": null, "600 K": 101, "900 K": 101}}, "gap_of_these_bands_eV": 0.02}, "structure": {"cell": {"a": 4.817}, "sites": [["Ca", "3c", 0, 0.5, 0.5], ["Sn", "1a", 0, 0, 0], ["O", "1b", 0.5, 0.5, 0.5]], "relaxed_in": "r²SCAN", "starting_structure": "a measured one from the Crystallography Open Database"}, "ground_state": {"method": "r²SCAN", "program": "dft", "energy_above_hull_meV_per_atom": 0, "magnetic_order": "none"}, "notes_on_the_results": {"notes": ["The undoped crystal's own electrons and holes change the coefficient by 10 μV/K or more up to 10¹⁸ per cm³ at 300 K, up to 10¹⁹ at 600 K and up to 10¹⁹ at 900 K, and the second set's often at heavier doping and lower temperature too. Those values hang on the gap, and on giving electrons and holes the same relaxation time. r²SCAN usually makes a gap too narrow. HSE06 gives these bands a gap of 0.23 eV.", "The bands have a gap of 0.02 eV, against a gap of 0.14 eV without spin–orbit coupling. A narrow gap or an overlap can change much with the method, and these results with it.", "Within 0.3 eV of their top, the valence bands have maxima at Γ (one valley, shared by 2 bands).", "The sums count the calculated bands' states within 1.2 eV of the band edges, with BoltzTraP2's limit on the Fermi function's argument (fd._FD_XMAX) set to 60. For the second set, our script finds the mean squared velocity at each energy in bins of 0.005 meV, on up to eight randomly shifted k-meshes.", "BoltzTraP2 interpolated the bands from 84 k-points that symmetry leaves distinct, and misses further points near the edges by about 5 meV. As a check, the sums were repeated with those further points in the interpolation, and on a coarser mesh of the interpolated bands, each time with other random shifts. That changes the given tables of Seebeck coefficients and conductivities by 8% or less, with a coefficient's size taken as at least 86 μV/K and at most 500. Any that it changes by over 10%, or doesn't give, is null, as is an axis's coefficient wherever its conductivity is. So is any mass or power factor that rests on one, or itself changes by over 10%, or whose best doping isn't settled.", "The undoped values hang on the gap, and the coefficient above all on the assumption that electrons and holes have the same relaxation time. At 300 and 600 K the two sets disagree even in its sign, so the bands alone don't settle it.", "A null Seebeck coefficient at one doping is where the Fermi level would lie over 0.5 eV beyond the gap, which wasn't calculated.", "The highest power factor is sought among the dopings of 10¹⁷ to 10²¹ per cm³ that give the coefficient the carriers' own sign, and leave the Fermi level within 0.5 eV of the gap. At 300, 600 and 900 K it is still rising at one of those limits. At 300, 600 and 900 K its coefficient is under 100 μV/K in size, so the carriers' own conduction of heat would leave a poor thermoelectric.", "The remaining notes are on the crystal's structure and ground state.", "In r²SCAN, a gap as narrow as this crystal's is often half the real one, or less."]}, "run_times": {"this_property": ["r²SCAN+SOC single point with band energies, 4 runs (5 atoms, 256 k-points): from 11 s (bands at 17 k-points) to 20 s (bands at 28 k-points) on 4 vCPUs (AMD EPYC), summing to 65 s.", "BoltzTraP2, band interpolation and Boltzmann transport, 3 runs (5 atoms, 8 bands): from 24 s (108 irreducible k-points) to 49 s (84 irreducible k-points) on 4 vCPUs (AMD EPYC), summing to 1.7 min.", "BoltzTraP2, band interpolation and search for valleys (5 atoms, 8 bands, 84 irreducible k-points): 11 s on 4 vCPUs (Intel Xeon).", "Together these used 12 vCPU-minutes."]}}